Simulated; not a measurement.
{"step": "O–H → bare O + H in a nearby bond", "site": "a dangling bond on O, backed by one Si", "place": "3.4 Å into the amorphous SiO₂ from interface 2, Si(001) under SiO₂", "stack": "SiO₂ on Si(001) (model 2)", "series": ["the step X–H → bare X + H in a nearby bond (X is the site's own atom), at the dangling bonds in a stack of SiO₂ on Si(001) (model 2)"], "model": "The clean cell has 257 atoms and is 12.2 × 12.2 Å in the plane. It repeats 18 Å of Si and 12 Å of amorphous SiO₂, with no vacuum. In the plane the Si has r²SCAN's lattice constant (a = 5.444 Å). The film is one small, fully bonded network of about 2.2 g/cm³, which stands in for the glass. The channel's atoms with one, two and three bonds to O number 5, 4 and 3 at interface 1, and 3, 4 and 5 at interface 2. The cell is one of 48 networks that were annealed by switching bonds under a model of springs, with six H atoms on chosen sorts of site. The learned potential PET-MAD relaxed the lowest, and r²SCAN chose among eight for a low energy, a clean gap, a small field in the channel and a usual density. The cell was aged until 47 anneals and pushes with PET-MAD proposed nothing that r²SCAN put 0.01 eV lower. r²SCAN then relaxed its atoms and its period. A real interface has many local structures, and this is only one.", "method": "Plane-wave PAW DFT in our DFT code, with waves that fade out about a cutoff of 510 eV and end at 561, the one k-point (¼, ¼, ¼) and 0.01 eV of Gaussian smearing. A model of springs sketched routes for this step, with its possible partners and the sides from which they meet. PET-MAD and another learned potential followed those, and proposed 2 routes. The meta-GGA r²SCAN took a single point at each one's top, and relaxed the ends of each, with all atoms free in a fixed lattice. It ran a climbing-image nudged elastic band of five inner images on 1 of them. The screened hybrid HSE06 then relaxed that route's ends and band again. The values in the double range-separated hybrid HISS are single points on HSE06's structures. The values in the GGA RPBE are single points on r²SCAN's structures. The periodic images of each stage's fitted dipole are removed by this study's own model of layered dielectrics. Every functional's start, top and end were solved with a search for lower electronic states. This is one step at one site of one model, and another mechanism can be lower. The energies have no vibrations, tunnelling or temperature.", "known_errors": "Against 10 measured activation energies of H₂'s reaction with dangling bonds and of the H's loss, with zero-point terms, HSE06 was 0.35 eV off on average (16% of their size). That missed our marks, but beat predicting no change between like cases. The others' mean misses were: HISS 0.36 eV (17%), r²SCAN 0.39 eV (18%). At the Si and Ge of a channel, its barriers counted from H₂ in the gas were on average 0.33 eV too low (21%), and its energies to free an H atom 0.48 eV too high (18%). Some of the measured barriers count from H₂ dissolved in the oxide, which could move that first error by 0.1 eV (6%) either way. Those are all in Si, SiGe, SiC or SiO₂, and no other material's, passivant's or step's energy was checked. In 162 cases drawn at random, a wider search from another seed found a top over 0.1 eV lower in r²SCAN for 11, by up to 1.05 eV (65% of its barrier). In 124 cases, VASP's r²SCAN barrier on the same structures differed by 0.01 eV on average (0.9%).", "notes": ["In HSE06 and r²SCAN the program warned that an end may lie above its minimum, which would make the barrier from it too low.", "In HSE06 the path dips at least 0.13 eV under its end on that side of the top, so the barrier from that dip is higher."], "conventions": "The reaction energy is the end's less the start's. Each is this route's own local minimum, with the reactants or the products side by side, and their lowest form can lie well under it. Atoms keep their numbers in the clean stack, but for added ones and the site's own H, which follow those, and z runs across the layers. Each near atom is given in one periodic image, so a bond may cross the cell's edge. An IAO charge is an atom's charge in our DFT code's intrinsic atomic orbitals.", "bonds_in_HSE06": {"broken": ["Si4–Si135", "O142–H258"], "formed": ["Si4–H258", "Si135–H258"]}, "barrier_eV": {"HSE06": 3.72, "HISS": 3.89, "r²SCAN": 3.52, "RPBE": 3.57}, "reverse_barrier_eV": {"HSE06": 0.46, "HISS": 0.51, "r²SCAN": 0.44, "RPBE": 0.54}, "reaction_energy_eV": {"HSE06": 3.26, "HISS": 3.39, "r²SCAN": 3.08, "RPBE": 3.03}, "agreement_of_the_functionals": {"spread_of_the_barrier": "0.37 eV, or 10% of HSE06's barrier", "all_give_the_reaction_energy_one_sign": true}, "paths": {"HSE06": {"distance_along_it_angstrom": [0.0, 0.58, 2.38, 3.22, 5.4, 6.64, 9.01], "uncorrected_energy_eV": [0.0, 0.01, 0.25, 0.44, 3.73, 3.16, 3.29], "lengths_angstrom": {"Si4–Si135": [2.27, 2.27, 2.27, 2.28, 2.58, 2.95, 2.87], "Si4–H258": [4.93, 4.5, 3.63, 3.3, 1.8, 1.61, 1.61], "Si135–H258": [3.7, 3.28, 3.06, 3.0, 1.69, 1.56, 1.55], "O142–H258": [0.96, 0.96, 0.96, 0.96, 1.66, 2.38, 3.49]}}, "r²SCAN": {"distance_along_it_angstrom": [0.0, 1.37, 2.74, 4.48, 5.84, 7.01, 9.22], "uncorrected_energy_eV": [0.0, 0.0, 0.23, 0.84, 3.53, 3.06, 3.1], "lengths_angstrom": {"Si4–Si135": [2.27, 2.27, 2.27, 2.3, 2.57, 2.94, 2.87], "Si4–H258": [4.77, 4.15, 3.57, 2.84, 1.81, 1.62, 1.61], "Si135–H258": [3.55, 3.03, 2.98, 2.71, 1.68, 1.55, 1.55], "O142–H258": [0.96, 0.96, 0.96, 0.96, 1.68, 2.43, 3.51]}}}, "hydrogen's_vibrations_in_r²SCAN": {"moving_atoms_with_all_others_held": ["H258"], "harmonic_modes_per_cm": {"start": [254, 820, 3728], "top": ["766i", 842, 1501], "end": [637, 1139, 2150]}, "zero_point_energy_to_add_eV": {"barrier": {"H": -0.153, "D": -0.108}, "reverse_barrier": {"H": -0.098, "D": -0.069}, "reaction_energy": {"H": -0.054, "D": -0.038}}}, "rates": {"about": "Estimates as (kT/h) exp(−barrier/kT), with any zero-point term above, and with no entropy or tunnelling. They are for atoms that already lie as at that end, so the supply of a reactant isn't in them. A barrier under 0.15 eV has none, nor has a path with no top between its ends, or an end that is held or that lies over a dip. The isotope ratio is from the harmonic partition functions of the modes above. An error of 0.1 eV is a factor of 18 at 125 °C, and of 6 at 400 °C.", "forward at 125 °C": {"log10_per_second": {"HSE06": -32.2, "HISS": -34.4, "r²SCAN": -29.7, "RPBE": -30.3}, "spread_in_decades": 4.7, "rate_over_that_with_D_for_every_moving_H": 4.6}, "forward at 400 °C": {"log10_per_second": {"HSE06": -13.6, "HISS": -14.8, "r²SCAN": -12.1, "RPBE": -12.4}, "spread_in_decades": 2.7, "rate_over_that_with_D_for_every_moving_H": 2.7}, "reverse at 125 °C": {"log10_per_second": {"r²SCAN": 8.6, "RPBE": 7.3}, "spread_in_decades": 1.3, "rate_over_that_with_D_for_every_moving_H": 2.5}, "reverse at 400 °C": {"log10_per_second": {"r²SCAN": 10.6, "RPBE": 9.8}, "spread_in_decades": 0.8, "rate_over_that_with_D_for_every_moving_H": 1.8}}, "electrons_in_HSE06": {"gap of Si, eV": 1.13, "start": {"iao_charges": {"H258": 0.41, "O142": -0.85, "Si4": 0.0, "Si135": 1.46}}, "top": {"iao_charges": {"H258": 0.12, "O142": -0.99, "Si4": 0.19, "Si135": 1.6}, "localised orbitals over the valence edge of Si": [{"eV": -2.25, "spin": "both", "filling": 1.0, "largest_shares": {"O142": 0.3}}]}, "end": {"iao_charges": {"H258": -0.15, "O142": -1.06, "Si4": 0.34, "Si135": 1.74}, "localised orbitals over the valence edge of Si": [{"eV": -0.88, "spin": "both", "filling": 1.0, "largest_shares": {"O142": 0.32}}, {"eV": -0.85, "spin": "both", "filling": 1.0, "largest_shares": {"O142": 0.61}}]}}, "ends_in_HSE06": {"start": [{"atom": "H258", "bonds_angstrom": {"O142": 0.958}}, {"atom": "O142", "bonds_angstrom": {"H258": 0.958, "Si160": 1.615}, "bond_angles_degrees": [119.4]}, {"atom": "Si4", "bonds_angstrom": {"H136": 1.487, "Si135": 2.274, "Si15": 2.31, "Si17": 2.328}, "bond_angles_degrees": [99.8, 105.0, 105.2, 107.7, 117.5, 120.4]}, {"atom": "Si135", "bonds_angstrom": {"O188": 1.611, "O195": 1.622, "O242": 1.627, "Si4": 2.274}, "bond_angles_degrees": [102.3, 106.8, 108.7, 110.6, 110.9, 117.2]}], "end": [{"atom": "H258", "bonds_angstrom": {"Si135": 1.549, "Si4": 1.608}, "bond_angles_degrees": [130.9]}, {"atom": "O142", "bonds_angstrom": {"Si160": 1.538}}, {"atom": "Si4", "bonds_angstrom": {"H136": 1.479, "H258": 1.608, "Si15": 2.292, "Si17": 2.312}, "bond_angles_degrees": [86.8, 99.6, 107.8, 110.7, 118.2, 126.7]}, {"atom": "Si135", "bonds_angstrom": {"H258": 1.549, "O188": 1.568, "O242": 1.578, "O195": 1.602}, "bond_angles_degrees": [97.6, 105.8, 106.1, 109.5, 113.5, 121.9]}]}, "near_atoms_in_HSE06_angstrom": {"start": {"H258": [-1.14, -0.51, -2.78], "O142": [-1.42, 0.39, -2.95], "Si135": [1.62, -0.45, -0.33], "Si4": [0.75, -0.39, 1.77], "H136": [-0.64, -0.92, 1.7], "O188": [1.3, 0.8, -1.29], "O242": [1.21, -1.82, -1.09], "O195": [3.22, -0.41, -0.04], "O229": [1.23, 3.01, 0.23], "Si160": [-2.95, 0.81, -2.63], "Si129": [1.55, 2.39, -1.22], "Si15": [0.58, 1.61, 2.91], "Si17": [1.99, -2.1, 2.76], "O208": [-3.07, 1.58, -1.23], "Si165": [1.57, -3.41, -1.0], "Si124": [-3.39, -1.85, -1.68], "O228": [-2.11, -2.39, -2.52], "O249": [-3.89, -0.53, -2.5], "O184": [-3.35, 1.93, -3.73], "Si24": [-1.2, 0.85, 4.22], "Si152": [4.63, -0.41, -0.82], "O186": [4.48, 0.09, -2.33], "O182": [1.22, 1.65, -4.34], "Si23": [0.2, -2.83, 4.16], "Si164": [-1.87, -3.25, -3.88], "O214": [-1.08, -2.33, -4.93], "O180": [-1.04, 3.09, -4.32]}, "top, those over 0.1 Å from the start": {"H258": [0.0, 0.0, 0.0], "O142": [-0.97, 0.29, -1.31], "Si135": [1.47, -0.41, -0.73], "Si4": [0.54, -0.35, 1.68], "H136": [-0.83, -0.91, 1.7], "O188": [1.61, 0.89, -1.62], "O242": [1.11, -1.85, -1.3], "O195": [2.96, -0.52, -0.06], "O229": [1.1, 2.86, 0.16], "Si160": [-2.28, 0.77, -2.07], "Si129": [1.57, 2.47, -1.33], "Si17": [1.91, -2.06, 2.6], "O208": [-3.3, 1.69, -1.18], "Si165": [1.59, -3.42, -1.13], "Si124": [-3.17, -1.89, -1.69], "O228": [-1.97, -2.71, -2.41], "O249": [-3.27, -0.5, -2.51], "O184": [-2.09, 1.76, -3.37], "Si152": [4.43, -0.4, -0.77], "O186": [4.34, 0.09, -2.28], "O182": [1.16, 1.72, -4.46], "Si164": [-1.78, -3.35, -3.88], "O180": [-0.75, 3.68, -4.51]}, "end, those over 0.1 Å from the start": {"H258": [0.69, -0.03, 0.47], "O142": [-1.28, 0.43, -2.37], "Si135": [1.65, -0.45, -0.67], "Si4": [0.67, -0.42, 2.03], "H136": [-0.68, -0.98, 1.78], "O188": [1.48, 0.83, -1.56], "O195": [3.12, -0.47, -0.03], "O229": [1.16, 2.82, 0.21], "Si160": [-2.76, 0.8, -2.52], "O208": [-3.4, 1.67, -1.26], "O228": [-2.09, -2.54, -2.47], "O184": [-3.16, 1.83, -3.77], "O180": [-0.98, 3.24, -4.38]}}, "other_routes_in_r²SCAN": ["Its start relaxed to quite another structure."], "run_times": ["r²SCAN relaxation in our DFT code (257 atoms): 65 s on 16 vCPUs (AMD EPYC).", "r²SCAN single point with a search for lower states in our DFT code, 4 runs (257 atoms): 113 to 185 s each on 16 vCPUs (AMD EPYC, Intel Xeon).", "sketches of the reaction's routes from a model of springs: 5 s on 2 vCPUs (AMD EPYC).", "searches for saddles and their ends with a learned potential, and not DFT (257 atoms): 15 s on one shared H100.", "r²SCAN single point in our DFT code, 2 runs (257 atoms): 37 to 123 s each on 16 vCPUs (AMD EPYC, Intel Xeon).", "r²SCAN relaxation of a reaction's end in our DFT code, 4 runs (257 atoms): 79 to 134 s each on 16 vCPUs (AMD EPYC, Intel Xeon).", "search of the reaction's routes with the learned potential PET-MAD (257 atoms): 744 s on 16 vCPUs (AMD EPYC).", "r²SCAN elastic band in our DFT code (257 atoms): 997 s on 16 vCPUs (AMD EPYC).", "HSE06 relaxation in our DFT code (257 atoms): 22 s on one H200.", "HSE06 single point with a search for lower states in our DFT code, 4 runs (257 atoms): 30 to 37 s each on one H200.", "HSE06 relaxation of a reaction's end in our DFT code, 2 runs (257 atoms): 13 to 14 s each on one H200.", "HSE06 elastic band in our DFT code (257 atoms): 143 s on one H200.", "HISS single point with a search for lower states in our DFT code, 4 runs (257 atoms): 45 to 48 s each on one H200.", "RPBE single point with a search for lower states in our DFT code, 4 runs (257 atoms): 77 to 194 s each on 16 vCPUs (AMD EPYC, Intel Xeon).", "r²SCAN displacements of hydrogen in our DFT code, 3 runs (257 atoms): 142 to 337 s each on 16 vCPUs (AMD EPYC, Intel Xeon)."]}